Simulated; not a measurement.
{"title": "Diffusion of Pd through RuTi, by Ti vacancies", "series": ["Guests in RuTi, on the Ti site", "Pd in intermetallic compounds, on a host atom's site"], "method": "Plane-wave PAW DFT in our DFT code, in a neutral periodic cell of the ideal crystal, of fixed size, at 0 K, with no zero-point energy or spin–orbit coupling. The learned potential PET-OMat-S 1.0 proposed starting structures, and gives none of the values. r²SCAN relaxed them with quicker settings: a 2×2×2 k-mesh, a smearing of 0.2 eV, coarser grids, larger cores for a host's late metals, and plane waves that fade out around 390 eV. r²SCAN's energies are single points at those structures, on a 5×5×5 mesh (interpolated from a coarser one) with that cutoff at 450 eV and a search for lower electronic and magnetic states, and are extrapolated from a smearing of 0.1 eV to none. PBEsol, RPBE and optB86b-vdW gave single points on the coarse mesh, with spin only where r²SCAN has moments and with those structures stretched to each one's own lattice, and take r²SCAN's correction for the mesh.", "search": "The potential found 14 forms and tried 51 paths between them. r²SCAN then made 15 relaxations, screened the saddles that could matter by single points, and made 6 climbing-image elastic bands, from bent starts. No saddle's vibrations were calculated. The search allows one vacancy, within 5.6 Å of the guest, and at most one host atom on a wrong site, so it leaves out clusters of vacancies. This is diffusion through the perfect lattice, while in a real film grain boundaries are often much faster.", "definitions": "The migration barrier is the highest saddle of the lowest path found on which the guest can travel without end, over the defect's lowest form. The pair has to travel as a whole, so the vacancy must also get round the guest, or leave it and come back. A binding energy is positive where the two attract. The activation energies are the highest saddle over the lone guest on its site, with and without the cost of making the vacancy, and hold at low temperature while few guests are paired. But where a vacancy costs less than the binding energy, most guests on these sites are paired in equilibrium, so the one with equilibrium vacancies counts from the pair, and equals the migration barrier. Clusters aren't allowed for. A guest that prefers another sort of site has to pay that difference too. A removed host atom goes to a reservoir at either of two limits. Each is where the host meets that pure element (hexagonal close-packed Ru; hexagonal close-packed Ti) or, if that comes first, where the other element's vacancies cost nothing. Each method has its own limits, which are named as in r²SCAN. These are outer bounds, which ignore antisites, the host's other compounds and any that the guest would form. A relaxation volume is by how much the defect would swell a free crystal, and directions are on the conventional cell's three axes.", "known_errors": "Against measurements, the main method's activation energies with equilibrium vacancies, taken at a pure element's chemical potential or midway between the two and not at these records' narrower limits, were 51% off on average (2.25 eV, and at worst 101% too high, for Mo in MoSi₂) for 10 cases in TiC, ZrC, NbC, NiAl, MoSi₂, TiSi₂, CoSi₂ and TiN, and 9 were too high. That misses our mark for the values. The other functionals erred alike. The cell's size and the search's limits explain a part. The rest, which wasn't tested, is probably that real samples are off stoichiometry, and diffuse by clusters of defects or along boundaries. So diffusion in a real film may be many decades faster. The barrier wasn't checked apart from the other terms. In tests, a final mesh 1.6 times as dense moved 9 barriers by 0.01 eV on average (0.4% of their size, and 0.03 eV at most), and 21 vacancies' formation energies by 0.03 eV on average (1.4% of their size, and 0.13 eV at most). Cells of twice the size moved 14 barriers by 0.09 eV on average (3.0% of their size, and 0.39 eV at most), and 12 vacancies' formation energies by 0.07 eV on average (2.3% of their size, and 0.29 eV at most). VASP in our DFT code's place moved 7 barriers by 0.01 eV on average (0.3% of their size, and 0.02 eV at most), and 4 vacancies' formation energies by 0.01 eV on average (0.3% of their size, and 0.02 eV at most). The search can miss a lower path or form. Of 53 routes that a test searched again, twice as hard and with other potentials, 4 ended with a saddle or a resting form over 0.1 eV lower, and 2 with one that much higher, by up to 23% of the barrier. Binding energies are less sure in proportion. The denser mesh moved 7 of them by 0.03 eV on average (9% of their size, and 0.06 eV at most), and the larger cells moved 10 by 0.04 eV (10%, and 0.14 eV at most).", "doubts": ["Some of these results are doubtful; see the notes after them."], "host": {"name": "RuTi", "structure": "CsCl type", "space_group": "Pm-3m (221)", "r²SCAN lattice constants, Å": [3.066, 3.066, 3.066], "r²SCAN bulk modulus, GPa": 229, "supercell": "108 sites, at least 13.01 Å from their images", "formation energy, eV per atom": {"r²SCAN": -0.85, "PBEsol": -0.75, "RPBE": -0.74, "optB86b-vdW": -0.76}, "r²SCAN mean Bader charges, e": {"Ru": -1.45, "Ti": 1.45}, "r²SCAN chemical potentials, in eV from the pure elements'": {"Ru-rich": {"Ru": 0.0, "Ti": -1.7}, "Ti-rich": {"Ru": -1.7, "Ti": 0.0}}}, "values": {"migration barrier, eV": {"r²SCAN": 2.56, "PBEsol": 2.69, "RPBE": 2.38, "optB86b-vdW": 2.55}, "vacancy's formation energy, eV": {"against pure Ti": {"r²SCAN": 3.86, "PBEsol": 3.66, "RPBE": 3.38, "optB86b-vdW": 3.44}, "Ru-rich": {"r²SCAN": 2.16, "PBEsol": 2.15, "RPBE": 1.9, "optB86b-vdW": 1.91}, "Ti-rich": {"r²SCAN": 3.86, "PBEsol": 3.66, "RPBE": 3.38, "optB86b-vdW": 3.44}}, "activation energy with equilibrium vacancies, eV": {"Ru-rich": {"r²SCAN": 4.99, "PBEsol": 5.22, "RPBE": 4.6, "optB86b-vdW": 4.88}, "Ti-rich": {"r²SCAN": 6.69, "PBEsol": 6.73, "RPBE": 6.08, "optB86b-vdW": 6.41}}, "binding energy of the lowest pair, eV": {"r²SCAN": -0.27, "PBEsol": -0.38, "RPBE": -0.32, "optB86b-vdW": -0.41}, "activation energy at a fixed concentration of vacancies, eV": {"r²SCAN": 2.83, "PBEsol": 3.07, "RPBE": 2.7, "optB86b-vdW": 2.97}, "r²SCAN binding energy of a pair 5.31 Å apart, eV": -0.27, "the path's highest hop that moves the guest": {"in which": "the guest moves 3.04 Å", "its top over the lowest pair, eV": {"r²SCAN": 2.46, "PBEsol": 2.69, "RPBE": 2.31, "optB86b-vdW": 2.55}}, "directions": "That barrier is for travel in all three dimensions.", "agreement": "r²SCAN, PBEsol, RPBE and optB86b-vdW put the migration barrier from 2.38 to 2.69 eV, a spread of 12% of r²SCAN's value."}, "rates": {"about": "Each is log₁₀ of a rate in s⁻¹, as ν exp(−E/kT) with that functional's energy. ν is 5.5 THz, the frequency in a sine-shaped well of the limiting hop's r²SCAN height, length and mass. That leaves out the entropy and the number of equivalent hops, which can add two or more decades, and an error of 0.1 eV is 0.75 decades at 400 °C.", "one pair's passages over the highest saddle": {"100 °C": {"r²SCAN": -21.9, "PBEsol": -23.6, "RPBE": -19.5, "optB86b-vdW": -21.7}, "400 °C": {"r²SCAN": -6.5, "PBEsol": -7.4, "RPBE": -5.1, "optB86b-vdW": -6.4}, "800 °C": {"r²SCAN": 0.7, "PBEsol": 0.1, "RPBE": 1.5, "optB86b-vdW": 0.8}}}, "the lowest form, in r²SCAN": {"form": "The guest is on a site of Ti, 0.05 Å from its centre. Empty site: Ti (5.3 Å from the guest).", "guest's nearest atoms' distances, Å": {"Ru": [2.7, 2.73, 2.73, 2.74, 2.76, 2.76, 2.76, 2.76], "Ti": [2.92, 2.93, 2.93, 2.99, 3.0, 3.0]}, "guest's Bader charge, e": -0.6, "guest's Bader volume, Å³": 16.2, "guest's moment, μB": 0.0, "relaxation volume, Å³": -6.7, "atoms around the guest (x y z from it, Å)": "Ru 1.56 -1.56 1.56; Ru 1.56 -1.56 -1.61; Ru 1.56 1.62 1.56; Ru -1.62 -1.56 1.56; Ru 1.55 1.62 -1.61; Ru -1.62 -1.55 -1.61; Ru -1.62 1.61 1.55; Ru -1.60 1.60 -1.59; Ti 2.92 0.02 -0.02; Ti -0.02 -2.93 -0.01; Ti -0.02 0.02 2.93; Ti -0.03 0.03 -2.99; Ti -0.03 3.00 -0.02; Ti -3.00 0.03 -0.02"}, "the highest saddle, in r²SCAN": {"on a hop in which": "an atom of Ti moves 2.88 Å", "that atom's nearest atoms' distances, Å": {"Ru": [2.34, 2.34, 2.4, 2.4]}, "guest's nearest atoms' distances, Å": {"Ru": [2.71, 2.71, 2.71, 2.72, 2.74, 2.74, 2.77, 2.78], "Ti": [2.92, 2.98, 3.02, 3.02, 3.02, 3.3]}, "guest's Bader charge, e": -0.56, "guest's Bader volume, Å³": 16.5, "guest's moment, μB": 0.0, "relaxation volume, Å³": -0.7, "atoms around the guest (x y z from it, Å)": "Ru 1.51 -1.76 1.40; Ru 1.51 1.76 1.40; Ru -1.58 -1.58 1.53; Ru -1.59 1.58 1.53; Ru 1.53 1.58 -1.64; Ru 1.53 -1.58 -1.64; Ru -1.61 1.56 -1.63; Ru -1.61 -1.57 -1.63; Ti 2.92 0.00 0.03; Ti -2.98 0.00 -0.02; Ti -0.03 0.00 -3.02; Ti -0.07 3.02 -0.07; Ti -0.07 -3.02 -0.07; Ti 1.49 0.00 2.94"}, "path": {"about": "Energies here are r²SCAN's with the quicker settings, over form A, which is the lowest with the final ones. These hops can be repeated without end, and each round advances the guest by 1.77 Å along [1 -1 -1] on average.", "forms": {"A": {"energy, eV": 0.0, "form": "The guest is on a site of Ti, 0.05 Å from its centre. Empty site: Ti (5.3 Å from the guest)."}, "B": {"energy, eV": 0.03, "form": "The guest is on a site of Ti, 0.03 Å from its centre. Empty site: Ti (4.3 Å from the guest)."}, "C": {"energy, eV": 0.03, "form": "The guest is on a site of Ti, 0.01 Å from its centre. Empty site: Ti (3.1 Å from the guest)."}}, "hops": [{"from": "A", "to": "B", "in which": "an atom of Ti moves 2.89 Å", "top, eV": 2.54}, {"from": "B", "to": "C", "in which": "an atom of Ti moves 2.88 Å", "top, eV": 2.52}, {"from": "C", "to": "C", "in which": "the guest moves 3.04 Å", "top, eV": 2.56}, {"from": "C", "to": "B", "in which": "an atom of Ti moves 2.88 Å", "top, eV": 2.52}, {"from": "B", "to": "A", "in which": "an atom of Ti moves 2.89 Å", "top, eV": 2.54}]}, "notes_on_the_results": {"doubts": ["In r²SCAN the guest and a vacancy on the Ti sites still repel by 0.27 eV when 5.31 Å apart. If that comes from the cell's size, that site's solution, binding and activation energies are off by up to as much.", "A host atom's hop limits the path, and atoms can take wrong sites well under its top. Cycles with two host atoms on wrong sites weren't tried, so the barrier is an upper bound."]}, "run_times": ["r²SCAN relaxation of the perfect supercell, in our DFT code (108 atoms): 68 s on 16 vCPUs (AMD EPYC).", "r²SCAN single points at the full cutoff, on the fine mesh with a search for lower electronic states, and on the coarse mesh, in our DFT code, 2 runs (107 to 108 atoms): 961 to 984 s each on 16 vCPUs (AMD EPYC).", "single points in PBEsol, RPBE, optB86b-vdW, in our DFT code, 2 runs (107 to 108 atoms): 192 to 217 s each on 8 vCPUs (AMD EPYC).", "relaxations of a reference crystal or molecule in each functional, in our DFT code, 8 runs (1 to 2 atoms): 6 to 15 s each on 8 vCPUs (AMD EPYC, Intel Xeon).", "a search for forms and paths with the learned potential PET-OMat-S 1.0, which only proposes structures (107 atoms): 279 s on 8 vCPUs (Intel Xeon).", "a stretch of the search for the lowest path, which is many r²SCAN relaxations and elastic bands, in our DFT code (107 atoms): 173 s on one H100.", "r²SCAN single points at the full cutoff, on the fine mesh with a search for lower electronic states, and on the coarse mesh, in our DFT code, 6 runs (107 to 108 atoms): 42 to 49 s each on one H100.", "single points in PBEsol, RPBE, optB86b-vdW, in our DFT code, 2 runs (107 to 108 atoms): 13 to 39 s each on one H100.", "a search for single sites' forms with the learned potential PET-OMat-S 1.0, which only proposes structures, 2 runs (107 to 108 atoms): 39 to 243 s each on 4 vCPUs (AMD EPYC).", "r²SCAN relaxations of one site, in our DFT code, 2 runs (107 to 108 atoms): 127 to 157 s each on 8 vCPUs (AMD EPYC, AMD EPYC 9755)."]}